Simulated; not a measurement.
{"formula": "FeSi", "space_group": "P2_13", "property": "sound speeds, the Debye temperature, and rough estimates of the thermal conductivity", "method": {"name": "Christoffel's equation for sound, starting from the crystal as relaxed in revPBE", "program": "dft", "run_in": "revPBE", "by_quantity": ["Debye temperature, longitudinal speed of sound, transverse speed of sound: revPBE, from the elastic constants"], "in_general": "The elastic constants, from strained cells in the ground state's own method, give the speeds and the Debye temperature. Cahill's model gives the conductivity of a glass, and Slack's formula a rough one for the crystal, with no scattering calculated and the anharmonicity guessed from Poisson's ratio. In our test on 51 measured crystals, with r²SCAN's elastic constants, Slack's was typically off by a factor of 2.6, either way. The ground state's own program gives the stresses. Our own scripts fit the elastic constants to them, and apply the published formulas."}, "values": {"longitudinal_sound_speed_of_a_polycrystal_in_km/s": 7.94, "shear_sound_speed_of_a_polycrystal_in_km/s": 4.7, "Debye_mean_of_the_sound_speeds_in_km/s": 5.2, "highest_sound_speed_in_any_direction_in_km/s": 8.12, "lowest_sound_speed_in_any_direction_in_km/s": 4.4, "acoustic_impedance_of_a_polycrystal_in_MRayl": 49.7, "Debye_temperature_from_the_elastic_constants_in_K": 694, "least_lattice_thermal_conductivity_at_300_K_by_Cahill's_model_in_W/(m_K)": 1.45, "lattice_thermal_conductivity_at_300_K_by_Slack's_formula_in_W/(m_K)": 42.4}, "structure": {"cell": {"a": 4.467}, "sites": [["Fe", "4a", 0.1141, 0.1141, 0.1141], ["Si", "4a", 0.4093, 0.4093, 0.4093]], "relaxed_in": "revPBE", "starting_structure": "a calculated one from the Materials Project"}, "notes_on_the_results": {"notes": ["Sound, from the elastic constants by the DFT code's revPBE: in a polycrystal 7.94 km/s lengthwise and 4.70 in shear, from a bulk modulus of 210 GPa, a shear modulus of 138 GPa and a density of 6.25 g/cm³. Its acoustic impedance is 49.7 MRayl.", "The three waves' speeds in km/s are 7.71, 4.92 and 4.92 along a. Over all directions they range from 4.40 to 8.12.", "Debye temperature: 694 K, from a mean speed of 5.20 km/s, which is over the single crystal's directions and weights the slowest waves most.", "Cahill's model gives 1.45 W/(m K) at 300 K for the conductivity that its lattice would have as a glass, which is roughly the least that it could have.", "Slack's formula gives 42 W/(m K) at 300 K, for 8 atoms in the primitive cell and a Grüneisen parameter of 1.41, which is only guessed from Poisson's ratio, 0.23. No scattering of phonons was calculated."]}, "run_times": {"this_calculation": ["revPBE relaxation in a fixed cell for the elastic constants, 2 runs (8 atoms, 15×15×15 k-mesh): 2.4 min (5 steps) and 3.0 min (4 steps) on 16 vCPUs (Intel Xeon)."]}}